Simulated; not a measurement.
{"formula": "MgAs2O6", "space_group": "P6_3/mcm", "property": "relaxed structure and formation energy", "method": {"name": "r²SCAN", "program": "dft", "known_error": "On oxides and halides in our tests, it missed measured formation enthalpies by 0.07 eV per atom and volumes by 1% on average. Its competing phases and elements may have used any of our builds. Put on one zero, their energies agreed within 0.13 meV per atom in nine of ten, but about one magnetic run in fifty ended in another state."}, "notes": ["A learned potential took the relaxation's first steps, and DFT finished it. No distortion of lower symmetry was looked for, except any that an order of spins or orbitals brings, so the crystal may be unstable against one.", "The hull is built from a list of measured and predicted phases of these elements, in the same method. Most of those were relaxed by a learned potential and then loosely by DFT, which in a few left the potential's cell as it was.", "The formation energy is relative to hcp Mg, black As (not its usual form) and O₂ molecules.", "The gap in r²SCAN is typically 20 to 30% too narrow, by our tests."], "structure": {"cell": {"a": 4.751, "c": 9.483}, "sites": [["Mg", "2a", 0, 0, 0.25], ["As", "4d", "1/3", "2/3", 0], ["O", "12k", 0.363, 0, 0.1072]], "relaxed_in": "r²SCAN", "before_relaxation": {"source": "a guess, made by putting other elements into another crystal's structure, and relaxing or resizing it with learned potentials", "space_group": "P6_3/mcm", "cell": {"a": 4.748, "c": 9.504}, "sites": [["Mg", "2a", 0, 0, 0.25], ["As", "4d", "1/3", "2/3", 0], ["O", "12k", 0.3618, 0, 0.1072]]}}, "values": {"formation_energy_eV_per_atom": -1.723, "energy_above_hull_meV_per_atom": 47, "cohesive_energy_eV_per_atom": 4.44, "band_gap_eV": 3.91, "gap_is_direct": false, "least_direct_gap_eV": 4.21, "density_g_per_cm3": 4.84, "volume_Å3_per_atom": 10.3, "magnetic_order": "none", "dimensions_of_bonding": 3, "is_polar": false, "nearest_neighbours_Å": {"As–O": 1.83, "Mg–O": 2.19}, "neighbours": {"Mg": "6 O at 2.19 Å [MgO₆ trigonal prism]", "As": "6 O at 1.83 Å [AsO₆ octahedron, angles 83 to 94°]", "O": "2 As at 1.83 Å (97° apart) and 1 Mg at 2.19 Å"}, "lowest_mixture_of_other_formulas": [{"formula": "Mg2As2O7", "space_group": "C2/m", "share_of_atoms": 0.611, "formation_energy_eV_per_atom": -2.047, "structure_is_from": "the Materials Project"}, {"formula": "As2O5", "space_group": "P2_12_12_1", "share_of_atoms": 0.389, "formation_energy_eV_per_atom": -1.209, "structure_is_from": "the Materials Project"}], "energy_above_that_mixture_meV_per_atom": -2}, "notes_on_the_results": {"notes": ["Through its 6 O, Mg shares corners with 12 As. Through its 6 O, As shares edges with 3 As, and corners with 6 Mg.", "The crystal lies 47 meV per atom above another structure of this formula, one built by analogy with a form of CaAs₂O₆, in space group P-31m. That structure has a formation energy of −1.771 eV per atom and 10.0 Å³ per atom, and is listed with 9 atoms in its primitive cell. On its own mesh of k-points, that structure's gap is 4.0 eV in r²SCAN.", "The relaxed crystal is itself among the listed phases, one built by analogy with a form of SrAs₂O₆.", "No moments survive from a start with parallel spins.", "The band gap is indirect, from M to Γ. The least direct gap lies at a point near k = (0.04, 0, 0). Here k is in the reciprocal axes of the conventional cell."]}, "run_times": {"relaxation_and_ground_state": ["The learned potential PET-MAD, first guess at the structure, which DFT may not use (18 atoms): 13 s on 4 vCPUs (AMD EPYC).", "r²SCAN single point, 2 runs (18 atoms): 11 s (75 k-points, spin-polarised) and 13 s (256 k-points) on 4 vCPUs (AMD EPYC).", "r²SCAN relaxation (18 atoms, 75 k-points, 5 steps): 11 s on 4 vCPUs (AMD EPYC).", "r²SCAN single point with band energies, 3 runs (18 atoms, 75 k-points): from 9 s (bands at 14 k-points) to 12 s (bands at 56 k-points) on 4 vCPUs (AMD EPYC), summing to 31 s.", "Together these used 5.3 vCPU-minutes."]}}